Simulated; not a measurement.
{"material": "Zr₃Fe on ZnO(0001)", "family": "contacts to zinc oxide and gallium oxide", "design": {"semiconductor": "ZnO", "face": "(0001)", "contact": "Zr3Fe"}, "name": "Zr₃Fe on ZnO(0001)", "semiconductor": "ZnO", "semiconductor_face": "(0001)", "contact": "Zr3Fe", "contact_structure": "relaxed from COD 1527778", "contact_space_group": "Cmcm", "spin": "parallel moments", "terminating_element": null, "segregated_element": null, "method": "Periodic cells of alternating semiconductor and contact, each with two interfaces and its own orientation of the contact, which takes the strain. The learned potential PET-MAD chose each cell's endings and arrangement. Our DFT code then relaxed all but the semiconductor's middle in r²SCAN (PAW, 480 eV). A barrier joins r²SCAN's Fermi level to the bulk's HSE06 band edges through the electrostatic potential in that middle, with spin–orbit coupling in the valence edge. It is the named face's, and the interface energy is the mean of that face's and the opposite one's. The interface energy is against the bulk semiconductor and the strained contact, whose strain energy is the learned potential's, at the chemical potentials given, which are in the middle of any range that is left free, and against the pure element for any added atoms. That with no reservoir has each cell at the potentials that favour it least, of those that the two crystals allow. A relaxation has settled once its forces are under 0.12 eV/Å and the next step promises under 0.03 eV, or once they are under 0.35 eV/Å and two steps have gained under 0.03 eV.", "check_against_measurements": {"summary": "This method failed its comparison with measurements on such contacts. Against published electron barriers of 28 contacts on ZnO and β-Ga₂O₃, it was 0.57 eV off (root mean square), and 0.28 eV too low on average. The difference between two contacts was 0.75 eV off, which is worse than the 0.25 eV of predicting none, as it makes barriers vary with the metal far more than measured ones do. Compounds and interface energies are unchecked. That comparison came before the search was made to favour stoichiometric faces, and a rerun of most of its cases was still worse than predicting none. The calculated gaps of ZnO and β-Ga₂O₃ are only 2.50 and 4.19 eV, against a measured 3.35 (as quoted in Allen's thesis, University of Canterbury, 2008) and 4.88 (as quoted by Mock et al., Physical Review B 96, 245205, 2017), so hole barriers are probably too low. So these values are this method's, and aren't known to be a real contact's.", "properties": {}}, "notes": ["on this polar face the barrier is rough, as the potential's slope in the semiconductor's middle is followed in a straight line to the face", "every interface is clean and at 0 K; the search lets the outer 3 to 4 Å of each crystal mix, which for a reactive metal can take up most or all of the contact, as that may be only 11 Å thick", "the search is short and can miss the lowest arrangement, and the barriers have no image lowering or band bending", "the k-mesh is shifted to leave out the zone's centre, so states at a band's very edge aren't sampled; a negative barrier means that the Fermi level lies in the band, and its size is rough", "VASP supplied the band edges' small steps from the k-mesh to the true extrema, and the spin–orbit shift", "in choosing the cells, any more or less O than a stoichiometric face has was priced at whichever end of the semiconductor's range of chemical potentials favours it least", "the learned potential has no spin; in r²SCAN the moments were set parallel and no other order was tried, though the real crystal may be antiferromagnetic or nonmagnetic", "the search could add or remove outer atoms, so the element that meets the contact needn't be the one that usually ends this face"], "caution": "Some of these results are doubtful; see the notes after them.", "electron_barrier_eV": -0.66, "hole_barrier_eV": 3.16, "hse06_band_gap_eV": 2.5, "interface_energy_J_per_m2": -5.27, "interface_energy_with_no_reservoir_J_per_m2": -3.65, "values_are": "means over the cells", "cells_without_a_result": 0, "barrier_standard_error_eV": 0.27, "barrier_standard_error_is": "from the 0.27 eV by which such a contact's cells usually scatter", "chemical_potentials_against_the_elements_eV": {"Zn": -1.64, "O": -1.64, "Zr": 0.0, "Fe": -0.01}, "cells": [{"contact_face": "(001)", "contact_strains_percent": [1.7, -1.9], "area_angstrom2": 72.7, "formula": "Fe12O73Zn64Zr47", "electron_barrier_eV": -0.66, "hole_barrier_eV": 3.16, "interface_energy_J_per_m2": -5.27, "rough_electron_barrier_at_the_opposite_face_eV": 0.1, "depth_of_the_deepest_atom_whose_bonding_differs_from_the_bulks_angstrom": 5.3, "k_mesh": [4, 2, 1], "largest_force_eV_per_angstrom": 0.247, "relaxation_settled": false, "thickest_mixed_layer_angstrom": 2.8, "contact_atoms": 59, "contact_atoms_over_3.6_angstrom_from_the_semiconductors": 25, "structure_from_the_learned_potential": {"lattice_angstrom": [[6.478, 0.0, 0.0], [0.0, 11.219, 0.0], [2.448, 2.856, 38.15]], "species": ["Fe", "Fe", "Fe", "Zr", "Zr", "Zr", "Zr", "Fe", "Zr", "Zr", "Zr", "Zr", "O", "O", "O", "O", "Zr", "O", "Zr", "O", "Zr", "O", "Zr", "O", "O", "Zn", "Zn", "Zr", "Zn", "Zn", "Zn", "Zn", "Zn", "Zn", "O", "O", "O", "O", "O", "O", "O", "O", "Zn", "Zn", "Zn", "Zn", "Zn", "Zn", "Zn", "Zn", "O", "O", "O", "O", "O", "O", "O", "O", "Zn", "Zn", "Zn", "Zn", "Zn", "Zn", "Zn", "Zn", "O", "O", "O", "O", "O", "O", "O", "O", "Zn", "Zn", "Zn", "Zn", "Zn", "Zn", "Zn", "Zn", "O", "O", "O", "O", "O", "O", "O", "O", "Zn", "Zn", "Zn", "Zn", "Zn", "Zn", "Zn", "Zn", "O", "O", "O", "O", "O", "O", "O", "O", "Zn", "Zn", "Zn", "Zn", "Zn", "Zn", "Zn", "Zn", "O", "O", "O", "O", "O", "O", "O", "O", "Zn", "Zn", "Zn", "Zn", "Zn", "Zn", "Zn", "Zn", "Zn", "Zn", "Zn", "Zn", "O", "O", "Zn", "Zn", "O", "O", "Zn", "Zn", "Zr", "Zr", "O", "O", "O", "O", "O", "O", "O", "O", "Zr", "Zr", "Zr", "Zr", "O", "O", "Zr", "Zr", "O", "O", "Zr", "Zr", "Fe", "Fe", "Fe", "Fe", "Zr", "Zr", "Zr", "Zr", "Zr", "Zr", "Zr", "Zr", "Zr", "Zr", "Zr", "Zr", "Zr", "Zr", "Zr", "Zr", "Fe", "Fe", "Fe", "Fe", "Zr", "Zr", "Zr", "Zr", "Zr", "Zr", "Zr", "Zr"], "cartesian_positions_angstrom": [[4.033, 3.006, -15.731], [0.812, 3.055, -15.672], [5.592, 8.376, -15.722], [4.036, 10.528, -15.472], [0.745, 10.329, -15.228], [5.662, 5.018, -15.528], [2.455, 4.988, -15.507], [2.492, 8.455, -15.544], [5.658, 1.871, -14.083], [2.408, 1.809, -14.062], [0.866, 7.356, -13.785], [4.09, 7.493, -13.75], [4.041, 0.336, -13.402], [0.761, 0.498, -13.304], [5.758, 5.701, -13.435], [2.378, 5.657, -13.401], [2.523, 10.096, -12.665], [0.63, 9.283, -13.081], [0.857, 4.255, -12.543], [5.627, 3.14, -12.506], [4.065, 4.518, -12.512], [4.334, 9.12, -12.461], [5.718, 10.584, -12.108], [2.69, 2.874, -12.263], [5.034, 0.942, -10.848], [5.993, 6.38, -10.909], [1.185, 8.193, -10.929], [3.334, 1.863, -10.447], [3.411, 7.109, -10.337], [0.348, 1.855, -10.116], [1.659, 10.638, -10.119], [1.578, 4.681, -9.984], [4.563, 4.545, -9.9], [5.789, 9.154, -9.596], [3.275, 1.866, -8.388], [3.212, 7.434, -8.288], [6.466, 1.847, -8.124], [1.652, 10.32, -8.156], [6.393, 7.6, -8.197], [4.93, 10.157, -8.111], [1.58, 4.696, -8.051], [4.833, 4.688, -7.997], [1.616, 8.404, -7.597], [3.332, 11.158, -7.585], [1.613, 2.792, -7.52], [6.444, 5.736, -7.533], [4.885, 2.792, -7.483], [0.008, -0.015, -7.473], [3.193, 5.647, -7.445], [4.718, 8.302, -7.361], [0.014, -0.001, -5.52], [3.262, 11.231, -5.618], [1.636, 2.791, -5.572], [6.473, 5.631, -5.556], [4.854, 2.795, -5.541], [3.222, 5.612, -5.503], [1.622, 8.424, -5.607], [4.831, 8.405, -5.454], [4.861, 10.299, -4.89], [1.649, 10.283, -4.913], [6.486, 1.869, -4.891], [4.862, 4.682, -4.901], [3.24, 1.854, -4.89], [1.593, 4.664, -4.901], [6.498, 7.492, -4.892], [3.188, 7.476, -4.868], [4.858, 10.284, -2.929], [1.619, 10.284, -2.929], [6.478, 1.87, -2.929], [4.858, 4.675, -2.929], [3.239, 1.87, -2.929], [1.619, 4.675, -2.929], [6.478, 7.48, -2.929], [3.239, 7.48, -2.929], [0.0, 0.0, -2.296], [3.239, 11.219, -2.296], [1.619, 2.805, -2.296], [6.478, 5.61, -2.296], [4.858, 2.805, -2.296], [3.239, 5.61, -2.296], [1.619, 8.415, -2.296], [4.858, 8.415, -2.296], [0.0, 0.0, -0.316], [3.239, 11.219, -0.316], [1.619, 2.805, -0.316], [6.478, 5.61, -0.316], [4.858, 2.805, -0.316], [3.239, 5.61, -0.316], [1.619, 8.415, -0.316], [4.858, 8.415, -0.316], [4.858, 10.284, 0.316], [1.619, 10.284, 0.316], [6.478, 1.87, 0.316], [4.858, 4.675, 0.316], [3.239, 1.87, 0.316], [1.619, 4.675, 0.316], [6.478, 7.48, 0.316], [3.239, 7.48, 0.316], [4.858, 10.284, 2.296], [1.619, 10.284, 2.296], [6.478, 1.87, 2.296], [4.858, 4.675, 2.296], [3.239, 1.87, 2.296], [1.619, 4.675, 2.296], [6.478, 7.48, 2.296], [3.239, 7.48, 2.296], [0.0, 0.0, 2.929], [3.239, 11.219, 2.929], [1.619, 2.805, 2.929], [6.478, 5.61, 2.929], [4.858, 2.805, 2.929], [3.239, 5.61, 2.929], [1.619, 8.415, 2.929], [4.858, 8.415, 2.929], [-0.004, 0.003, 4.929], [3.235, 11.222, 4.931], [1.615, 2.801, 4.93], [6.474, 5.616, 4.939], [4.854, 2.801, 4.93], [3.235, 5.585, 4.898], [1.605, 8.413, 4.927], [4.865, 8.414, 4.927], [4.854, 10.264, 5.531], [1.614, 10.264, 5.53], [6.472, 1.844, 5.586], [4.852, 4.694, 5.493], [3.233, 1.845, 5.593], [1.617, 4.695, 5.493], [6.474, 7.486, 5.647], [3.234, 7.486, 5.648], [4.862, 2.204, 7.576], [1.601, 2.205, 7.576], [-0.004, 0.258, 8.028], [3.234, 0.244, 8.027], [1.609, 10.446, 7.559], [4.858, 10.448, 7.559], [1.984, 6.717, 7.738], [4.503, 6.716, 7.733], [4.864, 4.735, 7.587], [1.619, 4.732, 7.586], [1.584, 8.839, 8.599], [4.897, 8.837, 8.595], [0.003, 4.471, 8.966], [3.242, 4.387, 9.036], [3.239, 9.119, 9.71], [-0.0, 9.161, 9.758], [1.587, 3.051, 9.457], [4.896, 3.052, 9.457], [1.605, 5.533, 10.307], [4.872, 5.532, 10.308], [3.242, 0.568, 10.21], [0.003, 0.573, 10.221], [3.237, 7.135, 10.517], [-0.001, 7.162, 10.506], [4.864, 1.597, 11.061], [1.621, 1.597, 11.061], [4.84, 8.278, 11.579], [1.635, 8.278, 11.578], [3.243, 10.056, 11.618], [0.004, 10.069, 11.66], [3.241, 3.019, 11.72], [0.002, 3.005, 11.757], [1.617, 4.594, 12.261], [4.863, 4.593, 12.262], [1.631, 11.354, 13.322], [4.856, 11.354, 13.323], [3.241, 5.786, 13.833], [0.003, 5.788, 13.834], [1.622, 7.76, 13.625], [4.864, 7.761, 13.626], [3.245, 2.134, 13.828], [0.006, 2.127, 13.831], [3.244, 10.234, 15.132], [0.006, 10.235, 15.137], [4.861, 4.521, 15.466], [1.621, 4.52, 15.466], [3.241, 7.122, 16.454], [0.004, 7.121, 16.456], [4.858, 1.408, 16.583], [1.623, 1.406, 16.585], [3.242, 3.903, 18.168], [0.002, 3.898, 18.175], [4.859, 9.552, 17.988], [1.625, 9.554, 17.993], [3.245, 0.321, 18.332], [-0.003, 0.331, 18.317], [4.862, 5.977, 18.096], [1.623, 5.979, 18.102], [3.247, 7.102, 19.748], [0.004, 7.096, 19.747], [4.845, 1.536, 19.901], [1.63, 1.523, 19.904], [3.271, 10.139, 20.922], [0.001, 10.151, 20.895], [4.852, 4.537, 20.913], [1.637, 4.551, 20.906]]}, "structure_relaxed_in_r2scan": {"lattice_angstrom": [[6.478, 0.0, 0.0], [0.0, 11.219, 0.0], [2.971, 3.54, 38.046]], "species": ["Fe", "Fe", "Fe", "Zr", "Zr", "Zr", "Zr", "Fe", "Zr", "Zr", "Zr", "Zr", "O", "O", "O", "O", "Zr", "O", "Zr", "O", "Zr", "O", "Zr", "O", "O", "Zn", "Zn", "Zr", "Zn", "Zn", "Zn", "Zn", "Zn", "Zn", "O", "O", "O", "O", "O", "O", "O", "O", "Zn", "Zn", "Zn", "Zn", "Zn", "Zn", "Zn", "Zn", "O", "O", "O", "O", "O", "O", "O", "O", "Zn", "Zn", "Zn", "Zn", "Zn", "Zn", "Zn", "Zn", "O", "O", "O", "O", "O", "O", "O", "O", "Zn", "Zn", "Zn", "Zn", "Zn", "Zn", "Zn", "Zn", "O", "O", "O", "O", "O", "O", "O", "O", "Zn", "Zn", "Zn", "Zn", "Zn", "Zn", "Zn", "Zn", "O", "O", "O", "O", "O", "O", "O", "O", "Zn", "Zn", "Zn", "Zn", "Zn", "Zn", "Zn", "Zn", "O", "O", "O", "O", "O", "O", "O", "O", "Zn", "Zn", "Zn", "Zn", "Zn", "Zn", "Zn", "Zn", "Zn", "Zn", "Zn", "Zn", "O", "O", "Zn", "Zn", "O", "O", "Zn", "Zn", "Zr", "Zr", "O", "O", "O", "O", "O", "O", "O", "O", "Zr", "Zr", "Zr", "Zr", "O", "O", "Zr", "Zr", "O", "O", "Zr", "Zr", "Fe", "Fe", "Fe", "Fe", "Zr", "Zr", "Zr", "Zr", "Zr", "Zr", "Zr", "Zr", "Zr", "Zr", "Zr", "Zr", "Zr", "Zr", "Zr", "Zr", "Fe", "Fe", "Fe", "Fe", "Zr", "Zr", "Zr", "Zr", "Zr", "Zr", "Zr", "Zr"], "cartesian_positions_angstrom": [[3.493, 2.42, -15.636], [0.266, 2.508, -15.61], [5.138, 8.022, -15.827], [3.507, 10.04, -15.11], [0.251, 10.083, -14.957], [5.106, 4.539, -15.428], [1.905, 4.543, -15.419], [1.87, 7.969, -15.686], [5.136, 1.493, -13.798], [1.874, 1.442, -13.779], [0.273, 7.055, -13.731], [3.488, 7.134, -13.783], [3.424, 0.336, -12.54], [0.275, 0.184, -12.975], [5.216, 5.31, -13.46], [1.804, 5.31, -13.43], [1.898, 9.75, -12.3], [0.022, 9.0, -13.083], [0.272, 4.109, -12.259], [4.966, 2.788, -12.236], [3.507, 4.334, -12.312], [3.747, 9.111, -13.131], [5.138, 10.165, -11.853], [2.119, 2.724, -12.176], [5.127, 0.619, -10.562], [5.054, 6.596, -11.158], [1.932, 6.806, -11.284], [3.414, 1.639, -10.628], [3.519, 8.513, -9.986], [0.162, 1.994, -10.041], [1.489, 10.586, -9.836], [1.837, 4.568, -9.966], [4.834, 4.448, -9.928], [6.567, 8.291, -10.102], [3.279, 1.849, -8.471], [3.313, 7.604, -8.226], [6.505, 1.881, -8.046], [1.6, 10.362, -7.927], [6.57, 7.548, -8.209], [4.852, 10.26, -7.992], [1.724, 4.713, -8.046], [4.916, 4.718, -8.024], [1.692, 8.448, -7.476], [3.303, 11.247, -7.526], [1.69, 2.792, -7.55], [6.564, 5.693, -7.542], [4.856, 2.799, -7.536], [-0.094, 0.018, -7.438], [3.315, 5.758, -7.521], [4.963, 8.437, -7.456], [0.005, 0.035, -5.454], [3.253, 11.27, -5.532], [1.662, 2.823, -5.574], [6.52, 5.633, -5.551], [4.859, 2.824, -5.567], [3.276, 5.65, -5.543], [1.657, 8.433, -5.513], [4.898, 8.409, -5.49], [4.859, 10.302, -4.913], [1.639, 10.323, -4.916], [6.502, 1.914, -4.916], [4.895, 4.704, -4.929], [3.26, 1.895, -4.888], [1.663, 4.696, -4.927], [6.524, 7.49, -4.891], [3.272, 7.504, -4.886], [4.858, 10.284, -2.929], [1.619, 10.284, -2.929], [6.478, 1.87, -2.929], [4.858, 4.675, -2.929], [3.239, 1.87, -2.929], [1.619, 4.675, -2.929], [6.478, 7.48, -2.929], [3.239, 7.48, -2.929], [0.0, 0.0, -2.296], [3.239, 11.219, -2.296], [1.619, 2.805, -2.296], [6.478, 5.61, -2.296], [4.858, 2.805, -2.296], [3.239, 5.61, -2.296], [1.619, 8.415, -2.296], [4.858, 8.415, -2.296], [0.0, 0.0, -0.316], [3.239, 11.219, -0.316], [1.619, 2.805, -0.316], [6.478, 5.61, -0.316], [4.858, 2.805, -0.316], [3.239, 5.61, -0.316], [1.619, 8.415, -0.316], [4.858, 8.415, -0.316], [4.858, 10.284, 0.316], [1.619, 10.284, 0.316], [6.478, 1.87, 0.316], [4.858, 4.675, 0.316], [3.239, 1.87, 0.316], [1.619, 4.675, 0.316], [6.478, 7.48, 0.316], [3.239, 7.48, 0.316], [4.858, 10.284, 2.296], [1.619, 10.284, 2.296], [6.478, 1.87, 2.296], [4.858, 4.675, 2.296], [3.239, 1.87, 2.296], [1.619, 4.675, 2.296], [6.478, 7.48, 2.296], [3.239, 7.48, 2.296], [0.0, 0.0, 2.929], [3.239, 11.219, 2.929], [1.619, 2.805, 2.929], [6.478, 5.61, 2.929], [4.858, 2.805, 2.929], [3.239, 5.61, 2.929], [1.619, 8.415, 2.929], [4.858, 8.415, 2.929], [-0.001, 0.007, 4.918], [3.238, 11.211, 4.91], [1.58, 2.799, 4.929], [6.477, 5.624, 4.923], [4.895, 2.8, 4.929], [3.238, 5.557, 4.875], [1.616, 8.412, 4.922], [4.861, 8.412, 4.922], [4.861, 10.27, 5.555], [1.614, 10.27, 5.555], [6.476, 1.816, 5.727], [4.86, 4.692, 5.497], [3.238, 1.855, 5.462], [1.616, 4.692, 5.497], [6.477, 7.484, 5.612], [3.238, 7.456, 5.644], [4.576, 2.16, 7.592], [1.898, 2.16, 7.592], [-0.002, 0.368, 8.043], [3.237, -0.105, 8.326], [1.57, 10.438, 7.553], [4.904, 10.438, 7.553], [1.963, 6.71, 7.757], [4.511, 6.71, 7.758], [4.898, 4.745, 7.537], [1.575, 4.745, 7.537], [1.538, 8.816, 8.608], [4.935, 8.817, 8.609], [-0.002, 4.46, 8.929], [3.236, 4.353, 9.061], [3.236, 9.266, 9.673], [-0.002, 9.195, 9.77], [1.573, 2.992, 9.35], [4.9, 2.992, 9.35], [1.603, 5.486, 10.305], [4.869, 5.486, 10.305], [3.236, 0.63, 10.204], [-0.003, 0.619, 10.171], [3.236, 7.157, 10.444], [-0.002, 7.143, 10.409], [4.87, 1.682, 11.114], [1.602, 1.682, 11.113], [4.8, 8.262, 11.568], [1.673, 8.261, 11.568], [3.236, 10.135, 11.61], [-0.003, 10.154, 11.62], [3.236, 3.162, 11.588], [-0.004, 3.124, 11.673], [1.611, 4.637, 12.318], [4.86, 4.638, 12.318], [1.618, 11.333, 13.414], [4.852, 11.333, 13.415], [3.234, 5.803, 13.966], [-0.002, 5.808, 13.967], [1.616, 7.84, 13.607], [4.855, 7.84, 13.606], [3.234, 2.22, 13.799], [-0.002, 2.216, 13.81], [3.234, 10.234, 15.211], [-0.003, 10.231, 15.212], [4.855, 4.524, 15.54], [1.614, 4.521, 15.543], [3.234, 7.102, 16.452], [-0.009, 7.104, 16.452], [4.849, 1.375, 16.528], [1.618, 1.366, 16.526], [3.239, 3.815, 18.211], [-0.013, 3.804, 18.22], [4.854, 9.504, 17.982], [1.613, 9.491, 17.972], [3.24, 0.372, 18.275], [-0.013, 0.38, 18.258], [4.852, 5.963, 18.144], [1.612, 5.962, 18.151], [3.233, 7.156, 19.799], [-0.007, 7.151, 19.806], [4.845, 1.587, 19.96], [1.617, 1.604, 19.913], [3.237, 10.197, 20.827], [-0.008, 10.2, 20.816], [4.836, 4.611, 20.984], [1.626, 4.618, 20.971]]}}], "notes_on_the_results": {"notes": ["in cell 1 one or more of the contact's atoms have at least four O neighbours, as in their oxide, which the mixed layer's thickness can miss; the barrier is that of this reacted interface", "in cell 1 the two interfaces together hold much more O than the semiconductor's formula gives, as the search could add and remove atoms; a real contact with less O to draw on could have another barrier", "the relaxation of cell 1 stopped before it had settled, so those values aren't a fully relaxed interface's", "at electron barriers under 0.37 eV the Fermi level is inside r²SCAN's own conduction band, whose electrons may hold the barrier up", "in its cell the two crystals have mixed, so the interface isn't abrupt: the barrier there is that of the mixed layer found, and not of the contact's own crystal and face, and the interface energy includes the heat of that reaction, as far as this thin cell and short search let it go", "the search could add or remove atoms at the chemical potentials given, as if from a reservoir, and the interface energy includes what that gained; had the two crystals been their only source, with pure elements left over, the same cells would give −3.65 J/m², or less if those elements reacted in turn"]}, "run_times": ["structure search with the learned potential PET-MAD (196 atoms): 1,050 s on 16 vCPUs (AMD EPYC).", "r²SCAN relaxation in our DFT code (196 atoms): 4,581 s on 16 vCPUs (Intel Xeon).", "r²SCAN single point in our DFT code (196 atoms): 1,827 s on 60 vCPUs (Intel Xeon)."]}